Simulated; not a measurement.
{"property": "energy of a planar fault", "host": "GaAs", "host_structure": "zinc-blende", "fault": "intrinsic stacking fault on (1 1 1)", "series": ["The intrinsic stacking fault on (1 1 1) in zinc-blende crystals", "Planar faults in zinc-blende GaAs"], "definition": "The energy is the excess over the perfect crystal, for each unit of the fault's area.", "method": "r²SCAN, with plane waves and PAW, in a periodic cell of 28 atoms with no vacuum, and one fault in its 46 Å. The stacking defines the structure, so none was searched for. The atoms and the cell relaxed along the normal, keeping the threefold symmetry. The plane waves faded out smoothly about a cutoff of 390 eV, with Gaussian smearing of 0.01 eV, and energies are taken to zero width. It was relaxed on 7×7×1 k-points, and its energy is on 12×12×1. The DFT code's search for lower electronic states ran on each final structure, and included magnetic ones. HSE06, PBEsol and LDA repeated it as single points on r²SCAN's structures, at 300, 300 and 300 eV. The structures were scaled by 0.999 for PBEsol and 0.989 for LDA, which brings the pure host to that functional's own volume. HSE06 took the coarser mesh, and its energies add r²SCAN's change from that to the finer one. TASK gave band edges alone. There is no spin–orbit coupling, and no vibration or temperature. Neighbours are listed out to 2.99 Å, or to 1.22 times the nearest one's distance if that is more.", "known_errors": "Against measured intrinsic, I2 and single Shockley faults in 20 semiconductors, the median error was 10% (6 mJ/m²) in r²SCAN, 11% in HSE06, 18% in PBEsol and 29% in LDA. r²SCAN missed by a factor of 1.7 to 4.6 in ZnO, where it was low, and in GaN, InN, BeO, ZnS and ZnSe, where it was high. Other stackings' energies weren't checked. Cells half as long again moved 14 faults' energies by 1.2 mJ/m² (0.5%) on average, and at most by 9 (2.5%).", "fault_energy_mJ_per_m2": {"r2SCAN": 53.2, "HSE06": 45.5, "PBEsol": 48.9, "LDA": 51.8}, "agreement": "The methods agree on the sign. They span 7.7, or 15% of their mean size.", "beyond_DFT": {"about": "The random-phase approximation on r²SCAN's orbitals, in the DFT code, for unrelaxed and evenly spaced layers in a cell of 16 atoms, on 9×9×2 k-points, at 570 eV with screening to 300. The estimate adds its difference from r²SCAN there to r²SCAN's relaxed energy. On 19 measured faults such estimates had a median error of 16% (4 mJ/m²), against about 10% for r²SCAN.", "in_that_cell_mJ_per_m2": {"r2SCAN": 54.6, "RPA": 48.2}, "RPA_estimate_mJ_per_m2": 46.7}, "band_edges": {"about": "These are one-electron levels of the repeated cell, with no exciton. Each shift is from the perfect crystal's edge, aligned by the atoms' potentials midway between faults, and a narrowing over the gap means that the bands overlap. r²SCAN looked for the edges at the crystal's valleys and along lines of the plane's zone, and the other functionals took its best k-points, which are in the cell's first two reciprocal vectors. A share is a level's within 4 Å of a fault's middle, where 21% of the atoms lie. A level that the fault binds weakly or repels depends on the faults' spacing, and on the field that their steps of potential leave between them. A shift away from the gap comes from the repetition, and a lone fault has none. Against 12 measured falls of an exciton's energy at stacking faults, HSE06's narrowing had a median error of 23% (0.03 eV). It was within 15% for six of seven faults in 4H-SiC and 78% too large for the (4,1) fault, and 31 to 52% too small in GaN, ZnO and GaAs. Other boundaries' levels weren't checked. Cells half as long again moved five narrowings by 0.02 eV (14%) on average, and more than doubled 3C-SiC's, which is polar.", "HSE06": {"perfect_gap_eV": 1.354, "narrowing_eV": 0.011, "last_filled_level": {"shift_eV": 0.021, "share_near_a_fault": 0.46, "k_in_the_plane": [0.0, 0.0]}, "first_empty_level": {"shift_eV": 0.011, "share_near_a_fault": 0.19, "k_in_the_plane": [0.0, 0.0]}}, "r2SCAN": {"perfect_gap_eV": 0.958, "narrowing_eV": 0.012, "last_filled_level": {"shift_eV": 0.023, "share_near_a_fault": 0.44, "k_in_the_plane": [0.0, 0.0]}, "first_empty_level": {"shift_eV": 0.011, "share_near_a_fault": 0.19, "k_in_the_plane": [0.0, 0.0]}}, "TASK": {"perfect_gap_eV": 1.666, "narrowing_eV": 0.01, "last_filled_level": {"shift_eV": 0.02, "share_near_a_fault": 0.41, "k_in_the_plane": [0.0, 0.0]}, "first_empty_level": {"shift_eV": 0.01, "share_near_a_fault": 0.18, "k_in_the_plane": [0.0, 0.0]}}, "agreement_on_the_narrowing": "A method is within 0.01 of zero, so the sign is unsure. They span 0.002, or 18% of their mean size."}, "rise_in_an_electron's_potential_energy_across_the_fault_towards_the_cation_face_eV": {"r2SCAN": -0.001, "HSE06": 0.004, "PBEsol": -0.004, "LDA": -0.008}, "at_the_fault_r2SCAN": {"energy_for_each_cell_of_the_plane_meV": 46.1, "area_of_that_cell_ang2": 13.91, "on_the_coarser_mesh_mJ_per_m2": 53.2, "expansion_along_the_normal_ang": 0.033, "before_relaxing_mJ_per_m2": 54.8, "layers_by_cubic_or_hexagonal_stacking": "cccccchhcccccc", "nearest_inequivalent_atoms": [{"element": "As", "height_ang": -3.7, "stacking": "cubic", "neighbours_ang": "4 Ga at 2.455", "bader_charge_e": -0.77}, {"element": "Ga", "height_ang": -2.88, "stacking": "hexagonal", "neighbours_ang": "3 As at 2.456, 1 As at 2.466", "bader_charge_e": 0.77}, {"element": "As", "height_ang": -0.41, "stacking": "hexagonal", "neighbours_ang": "3 Ga at 2.457, 1 Ga at 2.466", "bader_charge_e": -0.78}, {"element": "Ga", "height_ang": 0.41, "stacking": "hexagonal", "neighbours_ang": "3 As at 2.457, 1 As at 2.465", "bader_charge_e": 0.77}, {"element": "As", "height_ang": 2.88, "stacking": "hexagonal", "neighbours_ang": "3 Ga at 2.455, 1 Ga at 2.465", "bader_charge_e": -0.77}, {"element": "Ga", "height_ang": 3.7, "stacking": "cubic", "neighbours_ang": "4 As at 2.454", "bader_charge_e": 0.77}]}, "perfect_crystal_r2SCAN": {"space_group": "F-43m (216)", "unstrained_cell_to_which_the_indices_refer": {"a_ang": 5.668, "b_ang": 5.668, "c_ang": 5.668, "alpha": 90.0, "beta": 90.0, "gamma": 90.0}, "bulk_modulus_at_fixed_shape_and_sites_GPa": 72, "unstrained_gap_eV": 0.96, "atoms": [{"element": "As", "neighbours_ang": "4 Ga at 2.454", "bader_charge_e": -0.77}, {"element": "Ga", "neighbours_ang": "4 As at 2.454", "bader_charge_e": 0.77}]}, "structure_r2SCAN": {"space_group": "P3m1 (156)", "cell_ang": [[4.008, 0.0, 0.0], [2.004, 3.471, 0.0], [0.0, 0.0, 45.847]], "atoms_ang": ["Ga 0.000 0.000 -0.017", "As 0.000 0.000 2.438", "Ga 4.008 2.314 3.255", "As 4.008 2.314 5.710", "Ga 2.004 1.157 6.528", "As 2.004 1.157 8.982", "Ga 0.000 0.000 9.800", "As 0.000 0.000 12.254", "Ga 4.008 2.314 13.072", "As 4.008 2.314 15.526", "Ga 2.004 1.157 16.344", "As 2.004 1.157 18.797", "Ga 0.000 0.000 19.621", "As 0.000 0.000 22.087", "Ga 2.004 1.157 22.913", "As 2.004 1.157 25.378", "Ga 0.000 0.000 26.199", "As 0.000 0.000 28.652", "Ga 4.008 2.314 29.469", "As 4.008 2.314 31.924", "Ga 2.004 1.157 32.741", "As 2.004 1.157 35.196", "Ga 0.000 0.000 36.013", "As 0.000 0.000 38.468", "Ga 4.008 2.314 39.286", "As 4.008 2.314 41.740", "Ga 2.004 1.157 42.558", "As 2.004 1.157 45.012"]}, "run_times": ["r²SCAN relaxation of the perfect crystal, in the DFT code (2 atoms): 9 s on 8 vCPUs (AMD EPYC).", "r²SCAN relaxation of a fault, with single points of it and of the perfect crystal, in the DFT code (28 atoms): 150 s on 16 vCPUs (AMD EPYC).", "HSE06 single points on r²SCAN's structures, in the DFT code (28 atoms): 53 s on one H200.", "PBEsol search for the perfect crystal's volume, in the DFT code (2 atoms): 3 s on 8 vCPUs (AMD EPYC).", "PBEsol single points on r²SCAN's structures, in the DFT code (28 atoms): 81 s on 16 vCPUs (AMD EPYC).", "LDA search for the perfect crystal's volume, in the DFT code (2 atoms): 4 s on 8 vCPUs (AMD EPYC).", "LDA single points on r²SCAN's structures, in the DFT code (28 atoms): 81 s on 16 vCPUs (AMD EPYC).", "TASK single points on r²SCAN's structures, in the DFT code (28 atoms): 153 s on 16 vCPUs (AMD EPYC).", "r²SCAN single points with the RPA's energy, on short unrelaxed cells, in the DFT code (16 atoms): 90 s on one H200."]}